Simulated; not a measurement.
{"formula": "InAsSe", "space_group": "Pnma", "property": "band gap", "method": {"name": "HSE06, without phonons or spin–orbit coupling, but for the values that name the coupling", "program": "dft", "known_error": "In our tests on 150 semiconductors to which it gave 1 to 4 eV, HSE06 missed the measured gap by 0.3 eV on average, and was up to about 1 eV too narrow in ionic ones."}, "notes": ["HSE06's band edges were sought on its k-mesh, at points where the ground state's bands lie at or near their edges, and where its own levels pointed to a narrower gap. So a place that symmetry doesn't fix is usually taken from those bands, and is only rough.", "Coordinates of k are in the reciprocal axes of the conventional cell."], "structure": {"cell": {"a": 7.496, "b": 3.895, "c": 11.003}, "sites": [["In", "4c", 0.1605, 0.25, 0.0845], ["As", "4c", 0.0074, 0.25, 0.4242], ["Se", "4c", 0.0491, 0.25, 0.8461]], "relaxed_in": "r²SCAN+rVV10", "starting_structure": "a calculated one from the Alexandria database"}, "values": {"band_gap_eV": 1.25, "gap_type": "indirect, but nearly direct", "valence_top_at": "zone-boundary point k = (0, 0, 0.5)", "conduction_bottom_at": "near k = (0, 0, 0.42)", "least_direct_gap_eV": 1.27, "least_direct_gap_at": "near k = (0, 0, 0.42)", "band_gap_with_spin_orbit_eV": 1.24}, "ground_state": {"method": "r²SCAN+rVV10", "program": "dft", "energy_above_hull_meV_per_atom": 41, "band_gap_eV": 0.91, "magnetic_order": "none"}, "notes_on_the_results": {"notes": ["At their nearest, the two edges' k-points lie 0.05 Å⁻¹ apart.", "The gap with spin–orbit coupling is HSE06's, less the 0.01 eV that the coupling takes from the gap in r²SCAN on this structure."]}, "run_times": {"this_property": ["HSE06 single point with band energies (12 atoms, 48 k-points, bands at 1 k-point): 33 s on 16 vCPUs (AMD EPYC).", "r²SCAN single point, 2 runs (12 atoms): 6 s (30 k-points) and 15 s (120 k-points) on 4 vCPUs (AMD EPYC).", "r²SCAN single point with band energies (12 atoms, 30 k-points, bands at 67 k-points): 8 s on 16 vCPUs (AMD EPYC).", "r²SCAN single point with band energies, 3 runs (12 atoms, 30 k-points): from 7 s (bands at 7 k-points) to 10 s (bands at 17 k-points) on 4 vCPUs (AMD EPYC), summing to 25 s.", "r²SCAN+SOC single point with band energies (12 atoms, 30 k-points, with a search for the band edges over many further k-points): 22 s on 16 vCPUs (AMD EPYC).", "Together these used 20 vCPU-minutes.", "Of these, the runs added for a study of the band edges with spin–orbit coupling (methods run: r²SCAN, r²SCAN+SOC) used 11 vCPU-minutes.", "A calculation may also rest on runs that weren't added for it."]}}